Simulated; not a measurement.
{"formula": "Cs2NaAmCl6", "space_group": "Fm-3m", "property": "magnetic ordering temperature, exchange couplings and magnons", "method": {"name": "r²SCAN+rVV10 fit to collinear orders' energies, with a classical Monte Carlo", "program": "The DFT code and UppASD 6.0.2", "known_error": "Our tests had too few crystals with such spins to give its error."}, "notes": ["These values belong to the calculated collinear order, which may well not be the real one, and another order would have others.", "The couplings are from the energies of collinear orders, with the relaxed crystal held. 8 runs were made, in cells of up to 40 atoms. The k-meshes have 16 to 36 points. The order's distortion, which is averaged out of the structure, is left out of these runs too. It lowers the calculated order, so the model can understate that order's stability and its ordering temperature.", "The Curie–Weiss temperature is much rougher than an ordering temperature, and can have the wrong sign where couplings compete.", "With the same couplings, quantum spins S would have mean-field and Curie–Weiss temperatures (S + 1)/S times as large as these classical ones.", "The remaining notes are on the crystal's structure and ground state.", "Nearly all the compounds of Am from which the hull is built are copies of like elements' compounds, so a missing competing phase is likelier than usual.", "A partly filled 5f shell has several states in r²SCAN, and a calculation can end in one that is up to 0.1 eV per atom above the lowest, with another gap and another ranking of the magnetic orders. In our tests against measurement, r²SCAN bound trivalent americium too weakly, by about 0.8 eV for each Am atom, and tetravalent by 0.4. So it can make americium divalent where it really isn't.", "The ground state's moments on americium are the spins alone, without the orbital moments that spin–orbit coupling brings. In trivalent americium, the usual kind, the orbital moment cancels the spin, so americium may really have no moment.", "r²SCAN puts the filled 5f levels of americium too high and the empty ones too low, so the real gap may be much wider than r²SCAN's, as it was by 1.5 to 2 eV in our tests of three dioxides.", "With spin–orbit coupling a gap in r²SCAN+rVV10 is usually too narrow, so it needn't be nearer the real one than the gap without.", "r²SCAN+rVV10 can choose the wrong magnetic order, or give one to a crystal that really has none."], "caution": "Some of these results are doubtful; see the notes after them.", "structure": {"cell": {"a": 10.763}, "sites": [["Cs", "8c", 0.25, 0.25, 0.25], ["Na", "4a", 0, 0, 0], ["Am", "4b", 0.5, 0.5, 0.5], ["Cl", "24e", 0.2504, 0, 0]], "relaxed_in": "r²SCAN+rVV10", "starting_structure": "a guess, made by putting other elements into another crystal's structure, with its cell estimated from like compounds, by learned potentials and a fit to DFT's volumes"}, "values": {"curie_temperature_K": null}, "ground_state": {"method": "r²SCAN+rVV10", "program": "dft", "energy_above_hull_meV_per_atom": 0, "magnetic_order": "ferromagnetic", "kind_of_order_is_decided_in_this_method": false}, "notes_on_the_results": {"notes": ["The fit is too poor for any of the figures below to be given as a value. Such a misfit comes from couplings of more than two spins, from orbitals that are filled differently in different orders, or from longer couplings than could be fitted.", "They are fitted to E = −Σ J e·e over pairs of unit vectors, so a positive J favours parallel spins. There is 1 coupling, out to 7.6 Å, which takes in those of longer bonds. The fit misses the energies by 60 meV per spin, where those energies span 170 meV per spin. The spins are Am 6.0 μB, by the orders' net moments. Spin–orbit coupling is left out, and the functional describes the f moments of Am badly, so what follows may be far from the truth.", "The chief couplings in meV, each with the first atom's number of such neighbours: Am–Am +6.25 (12 at 7.61 Å).", "All of one atom's couplings add up to: Am +75.0 meV.", "In the model this order is stable against every small turn, so no spiral, canting or other order lies lower.", "In a classical Monte Carlo (UppASD) it orders at 232 K, against 290 K in mean field. The Curie–Weiss temperature is +290 K for these classical spins.", "Magnons, by UppASD's linear spin-wave theory without anisotropy: their band is 33 meV wide, and the stiffness D of ħω = Dq² is 241 meV Å². That is an exchange stiffness A of 1.9 pJ/m.", "The remaining notes are on the crystal's structure and ground state.", "The magnetic order is undecided, since the lowest states are too close to rank with confidence.", "A distortion to a lower symmetry strains the crystal by up to 0.9% and shifts atoms by up to 0.02 Å, which is averaged out in the structure that is given."]}, "run_times": {"this_property": ["r²SCAN+rVV10 single point, 8 runs (spin-polarised): from 29 s (20 atoms, 32 k-points) to 2.1 min (40 atoms, 16 k-points) on 16 vCPUs, summing to 8.7 min.", "UppASD, classical Heisenberg Monte Carlo temperature scan with the model's ground state and spin waves (1 spin and 6 couplings per cell, supercells of some thousands of spins): 18 s on 16 vCPUs (AMD EPYC).", "Together these used 2.4 vCPU-hours."]}}